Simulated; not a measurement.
{"formula": "PtAuSn2", "space_group": "Pmmn", "property": "orbital make-up of the electronic states", "method": {"name": "r²SCAN, with Löwdin's projections of the states", "program": "our DFT code", "known_error": "In our tests on 61 crystals, our DFT code and VASP agreed within 0.05 eV on a centre and 1 point on a share nine times in ten, but another choice of orbitals often changes a share by 10 to 60% of itself, and typically moves a centre by 0.1 eV, or by 0.3 for an early metal's d and 0.7 for a metal's p."}, "notes": ["Our DFT code projects the states on free atoms' orbitals, made orthogonal by Löwdin's method, and our own script averages over energy, so counts and shares are approximate.", "A shell's centre is the mean energy of the middle 80% of its filled states, over all its element's atoms, and its marks are the means around their 10% and 90% points. Its count includes its share of the bonds, so a formally empty shell has one too.", "Energies are from the Fermi level, and states are counted down to −12 eV, or −17 for Sn 5s and Sn 5p. A shell may have gaps between its marks, so its centre is a mean and needn't be a level. Weight in a distant band can pull a mark far out, and the centre too.", "Densities of states are of both spins, and are converged to about 5%, except beside narrow peaks and in dips. Those at the Fermi level are averaged over about 0.1 eV, so beside a steep edge they take in its tail.", "The rest of the states lies in shells that aren't named, such as most elements' outer s, or in no orbital, as between the atoms. Most metals' empty p shells aren't projected on, so their neighbours' counts and shares take in part of that weight.", "These states are calculated without spin–orbit coupling, which would split Au 5d, Pt 5d and Sn 5p."], "caution": "The crystal's structure or ground state is in some doubt; see the notes after the results.", "structure": {"origin_choice": 2, "cell": {"a": 3.821, "b": 4.926, "c": 9.325}, "sites": [["Pt", "2a", 0.25, 0.25, 0.1647], ["Au", "2b", 0.25, 0.75, 0.3402], ["Sn", "2b", 0.25, 0.75, 0.0415], ["Sn", "2b", 0.25, 0.75, 0.627]], "relaxed_in": "r²SCAN", "starting_structure": "a calculated one from the Alexandria database"}, "values": {"filled_shells": {"Pt 5d": {"electrons_per_atom": 9.1, "centre_eV": -3.78, "lower_mark_eV": -5.8, "upper_mark_eV": -2.1}, "Au 5d": {"electrons_per_atom": 9.7, "centre_eV": -4.52, "lower_mark_eV": -5.7, "upper_mark_eV": -3.1}, "Sn 5s": {"electrons_per_atom": 1.6, "centre_eV": -7.32, "lower_mark_eV": -10.0, "upper_mark_eV": -1.7}, "Sn 5p": {"electrons_per_atom": 2.5, "centre_eV": -3.63, "lower_mark_eV": -7.4, "upper_mark_eV": -0.6}}, "states_at_the_fermi_level_per_eV_per_atom": 0.36, "mean_states_per_eV_per_atom_in_ranges_from_the_fermi_level": {"−1.5 to 0 eV": 0.42, "−0.3 to 0 eV": 0.41, "0 to 0.3 eV": 0.32, "0 to 1.5 eV": 0.31}, "shares_at_the_fermi_level_percent": {"Sn 5p": 60, "Pt 5d": 13, "Sn 5s": 9, "Au 5d": 5, "the rest": 12}, "states_at_the_fermi_level_per_eV_per_atom_of_its_element": {"Pt 5d": 0.19, "Au 5d": 0.07, "Sn 5s": 0.069, "Sn 5p": 0.44}}, "ground_state": {"method": "r²SCAN", "program": "our DFT code", "energy_above_hull_meV_per_atom": 62, "magnetic_order": "none"}, "notes_on_the_results": {"notes": ["Within 1.5 eV of the Fermi level the density of states, per eV and atom and averaged over about 0.1 eV, is highest (0.52) at the lower end of that range. Within 1.5 eV of the Fermi level it is lowest (0.26) at +0.65 eV.", "The remaining notes are on the crystal's structure and ground state.", "Another structure of this formula, one built by analogy with a form of PdAuSn₂, in space group P-3m1, lies 49 meV per atom below the crystal."]}, "run_times": {"this_property": ["Our DFT code, r²SCAN single point with density of states (8 atoms, 252 k-points, 1,547-point k-mesh for the density of states): 25 s on 16 vCPUs (Intel Xeon)."]}}